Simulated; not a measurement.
{"formula": "CaCu3Cr4O12", "space_group": "Im-3", "property": "magnetic moments under pressure", "method": {"name": "r²SCAN+U (U = 1 eV on Cr), from cells of slightly less and more volume with the shape and atoms relaxed, at 0 K", "program": "dft", "known_error": "In our tests of r²SCAN on three strongly magnetic metals, the net moment's fall with pressure was within 12% of the measured one in two of them, but three times too small in YFe₂, and in 29 crystals whose d ln m/d ln V was 1 or more, another meta-GGA found no magnetic order in half, and typically differed by a factor of two in the rest."}, "notes": ["The remaining notes are on the crystal's structure and ground state.", "r²SCAN binds monovalent Cu in oxides too weakly against divalent Cu and the metal, by about 0.1 eV for each Cu atom in our test against measurement. So it makes Cu₂O unstable against CuO and Cu, though the real one is stable.", "r²SCAN+U can choose the wrong magnetic order, or give one to a crystal that really has none."], "caution": "The crystal's structure or ground state is in some doubt; see the notes after the results.", "values": {"log_moment_slope_with_log_volume": 0.56, "hydrostatic_bulk_modulus_GPa": 224}, "structure": {"cell": {"a": 7.238}, "sites": [["Ca", "2a", 0, 0, 0], ["Cu", "6b", 0, 0.5, 0.5], ["Cr", "8c", 0.25, 0.25, 0.25], ["O", "24g", 0, 0.1736, 0.3097]], "relaxed_in": "r²SCAN+U (U = 1 eV on Cr)", "starting_structure": "a calculated one from the Alexandria database"}, "ground_state": {"method": "r²SCAN+U", "program": "dft", "energy_above_hull_meV_per_atom": 20, "magnetic_order": "antiferromagnetic"}, "notes_on_the_results": {"notes": ["With 2% less and more volume (steps of 0.02 in ln V), and the shape and atoms relaxed, in the same magnetic order, the pressure changes by +4.69 and −4.28 GPa, which is a bulk modulus of 224 GPa.", "The integral of the spin density's size, which is 0.53 μB per atom, changes by −1.12% when squeezed and by +1.13% when stretched, so d ln m/d ln V is 0.56.", "The remaining notes are on the crystal's structure and ground state.", "The ground state's Fermi level lies about 0.1 eV below a gap of about 0.6 eV, with 2 holes between them for every 40 atoms.", "The crystal comes out as a metal with its U, which suits insulators: a U favours moments, and an order of charges or orbitals that would open a gap can be missed."]}, "run_times": {"this_property": ["r²SCAN+U relaxation in a fixed cell, 3 runs (40 atoms, 250 k-points, spin-polarised): from 60 s (1 step) to 1.7 min (4 steps) on 16 vCPUs (Intel Xeon), summing to 4.3 min."]}}